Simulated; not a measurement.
{"formula": "ScHfNb", "space_group": "P4/nmm", "property": "optical response and colour of a metal", "method": {"name": "r²SCAN", "program": "dft", "known_error": "In our tests on 21 metals, its reflectance near 633 nm missed the measured one by 4 percentage points in the median, but by 19 to 28 in copper, TiN and AuAl₂, and in an earlier test by 38 in VN."}, "notes": ["The spectrum is that of independent particles, without local fields or spin–orbit coupling. The free electrons' damping isn't calculated, but taken as 0.1 eV. The transitions between bands are smeared by 0.1 eV, and their lifetimes, which would smooth peaks and dips, are left out.", "A reflectance is a flat surface's at normal incidence, and the colour is that of its mirror reflection in daylight. They and ε are means over polarisations. The film is free-standing and has that mean ε, and the sunlight is AM1.5G. The sphere is far smaller than the wavelength, and a value for a range is a mean over photon energy.", "These are the figures of the magnetic order that is given, and can change much with that order. The plasma energy and colour can be far off if the moments are false.", "The lowest plasmon is taken as the first energy at which ε₁ rises through zero with an ε₂ under 2, or under 5 if that zero is sharp. The strongest peak of energy loss can lie far higher. Over 8 eV ε₁ often grazes zero, so the plasmon can be many eV wide, and another zero could have counted. Its energy hasn't been tested against measurement.", "The remaining notes are on the crystal's structure and ground state.", "r²SCAN can give a metal moments that are too large, or that the real one lacks, and can choose the wrong order."], "caution": "The crystal's structure or ground state is in some doubt; see the notes after the results.", "structure": {"origin_choice": 2, "cell": {"a": 3.376, "c": 11.418}, "sites": [["Sc", "2c", 0.25, 0.25, 0.0951], ["Hf", "2c", 0.25, 0.25, 0.7181], ["Nb", "2c", 0.25, 0.25, 0.4355]], "relaxed_in": "r²SCAN", "starting_structure": "a calculated one from the Alexandria database"}, "values": {"unscreened_plasma_energy_of_free_electrons_eV": 4.05, "least_unscreened_plasma_energy_over_polarisations_eV": 1.97, "polarisation_of_plasmon_and_onset": "across c", "lowest_plasmon_eV": 12.73, "interband_onset_eV": null, "reflectance_percent": {"450 nm": 46, "550 nm": 50, "633 nm": 56, "650 nm": 57}, "permittivity_at_633_nm": {"ε1": -4.4, "ε2": 15}, "interband_ε2": {"0.5 eV": 83, "0.75 eV": 69, "1 eV": 47, "1.25 eV": 32, "1.5 eV": 22, "2 eV": 14, "3 eV": 13, "5 eV": 11}, "plasmonic_quality_−ε1/ε2_at_633_nm": 0.3, "colour_CIELAB": {"L*": 76, "a*": 2, "b*": 4, "C*": 5}, "sunlight_absorbed_by_an_opaque_piece_percent": 39, "daylight_through_a_10_nm_film_percent": 31, "width_of_hyperbolic_range_eV": 0.0, "absorption_of_a_small_sphere_in_water_um2_per_um3": {"400 to 700 nm": 18, "700 to 1350 nm": 4.9}, "mean_interband_ε2_from_800_to_2500_nm": 49}, "ground_state": {"method": "r²SCAN", "program": "dft", "energy_above_hull_meV_per_atom": 75, "magnetic_order": "ferromagnetic", "kind_of_order_is_decided_in_this_method": false}, "notes_on_the_results": {"notes": ["The free electrons' plasma energy is 4.05 eV (4.8 across c and 2.0 along c). The plasmon is given for light polarised across c, where the crystal conducts best. That polarisation's ε₁ first rises through zero at 2.53 eV, but with an ε₂ of 13 that is too damped to count as a plasmon. The lowest zero that is sharp, or has little loss, is the plasmon at 12.73 eV.", "For light polarised across c, the ε₂ of the transitions between bands is already over 1 at 0.3 eV, the lowest energy that is looked at, so no onset is given. A clear window, in which it stays under 1 just above the plasmon, is looked for only where the plasmon lies under 5 eV.", "The absorption of a small sphere of it in water has no strong, clear peak between 0.5 and 5 eV, but rises to 50 μm² per μm³ by 5 eV. The sphere's plasmon needs ε₁ near −3.5 and a small ε₂.", "From 2.90 eV to 4.02 eV, ε₁ is negative for one polarisation and positive for another, and that is the widest of several such stretches. But to count as hyperbolic it has to be larger in size than ε₂ in both, and no such range is 0.05 eV wide. Within that stretch it comes nearest at 3.44 eV, where ε is −1.5 + 12i across c and 1.7 + 13i along c.", "The remaining notes are on the crystal's structure and ground state.", "The magnetic order is undecided, since the lowest states are too close to rank with confidence."]}, "run_times": {"this_property": ["r²SCAN single point with independent-particle optics (6 atoms, 968 k-points, 484-point k-mesh for the optics, 121 bands, k·p interpolation between the k-points, spin-polarised): 2.1 min on 4 vCPUs (AMD EPYC)."]}}